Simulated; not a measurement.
{"formula": "Sr3YAg4", "space_group": "P4/mmm", "property": "relaxed structure and formation energy", "method": {"name": "r²SCAN", "program": "dft", "known_error": "On alloys and other crystals with few anions or none in our tests, it missed measured formation enthalpies by 0.05 eV per atom and volumes by 1.5% on average. Its competing phases and elements may have used any of our builds. Put on one zero, their energies agreed within 0.13 meV per atom in nine of ten, but about one magnetic run in fifty ended in another state."}, "notes": ["A learned potential took the relaxation's first steps, and DFT finished it. No distortion of lower symmetry was looked for, except any that an order of spins or orbitals brings, so the crystal may be unstable against one.", "The hull is built from a list of measured and predicted phases of these elements, in the same method. Most of those were relaxed by a learned potential and then loosely by DFT, which in a few left the potential's cell as it was.", "In our tests the cohesive energies of 22 transition metals missed by 0.4 eV per atom on average, and a compound carries its elements' errors in proportion.", "The states at the Fermi level are averaged over about 0.1 eV.", "A label such as Sr1 counts that element's sites, in the structure's order.", "The formation energy is relative to fcc Sr (ferromagnetic in r²SCAN, unlike the real metal; the moments lower that metal by about 8 meV per Sr atom), hcp Y (ferromagnetic in r²SCAN, unlike the real metal; the moments lower that metal by about 40 meV per Y atom) and fcc Ag.", "Our list of phases has no other structure of this formula, so none was compared."], "structure": {"cell": {"a": 3.809, "c": 15.452}, "sites": [["Sr", "1a", 0, 0, 0], ["Sr", "2g", 0, 0, 0.2576], ["Y", "1b", 0, 0, 0.5], ["Ag", "2h", 0.5, 0.5, 0.1275], ["Ag", "2h", 0.5, 0.5, 0.3999]], "relaxed_in": "r²SCAN", "before_relaxation": {"source": "a calculated one from the Alexandria database", "space_group": "P4/mmm", "cell": {"a": 3.832, "c": 15.627}, "sites": [["Sr", "1a", 0, 0, 0], ["Sr", "2g", 0, 0, 0.2586], ["Y", "1b", 0, 0, 0.5], ["Ag", "2h", 0.5, 0.5, 0.1284], ["Ag", "2h", 0.5, 0.5, 0.3986]]}}, "values": {"formation_energy_eV_per_atom": -0.242, "energy_above_hull_meV_per_atom": 56, "cohesive_energy_eV_per_atom": 2.87, "band_gap_eV": 0.0, "states_at_fermi_level_per_eV_per_atom": 0.84, "unenhanced_sommerfeld_coefficient_mJ_per_K2_per_mol_of_atoms": 1.97, "density_g_per_cm3": 5.8, "volume_Å3_per_atom": 28.02, "magnetic_order": "none", "dimensions_of_bonding": 3, "is_polar": false, "nearest_neighbours_Å": {"Ag–Ag": 3.09, "Y–Ag": 3.11, "Sr–Ag": 3.34}, "neighbours": {"Sr1": "8 Ag at 3.34 Å and 4 Sr at 3.81 Å", "Sr2": "8 Ag (4 at 3.36 and 4 at 3.48 Å), 1 Y at 3.75 Å and 4 Sr at 3.81 Å", "Y": "8 Ag at 3.11 Å and 2 Sr at 3.75 Å", "Ag1": "8 Sr (4 at 3.34 and 4 at 3.36 Å)", "Ag2": "1 Ag at 3.09 Å, 4 Y at 3.11 Å and 4 Sr at 3.48 Å"}, "shortest_distances_of_other_pairs_Å": {"Y–Y": 3.81}, "lowest_mixture_of_other_formulas": [{"formula": "SrAg", "space_group": "Pnma", "share_of_atoms": 0.75, "formation_energy_eV_per_atom": -0.289, "structure_is_from": "the Materials Project"}, {"formula": "YAg", "space_group": "Pm-3m", "share_of_atoms": 0.25, "formation_energy_eV_per_atom": -0.323, "structure_is_from": "the Materials Project"}], "energy_above_that_mixture_meV_per_atom": 56}, "notes_on_the_results": {"notes": ["No lower state came from starting with parallel or opposed spins."]}, "run_times": {"relaxation_and_ground_state": ["The learned potential PET-MAD, first guess at the structure, which DFT may not use (8 atoms): 11 s on 4 vCPUs (AMD EPYC).", "r²SCAN single point, 10 runs (8 atoms): from 8 s (196 k-points, light settings) to 20 s (243 k-points, spin-polarised, light settings) on 4 vCPUs (AMD EPYC), summing to 2.1 min.", "r²SCAN single point, 4 runs (16 atoms, spin-polarised, light settings): from 8 s (98 k-points) to 28 s (128 k-points) on 16 vCPUs (AMD EPYC), summing to 61 s.", "r²SCAN relaxation (8 atoms, 196 k-points, 4 steps): 21 s on 4 vCPUs (AMD EPYC).", "r²SCAN single point with band energies (8 atoms, 200 k-points, bands at 111 k-points): 10 s on 16 vCPUs (AMD EPYC).", "Together these used 30 vCPU-minutes."]}}